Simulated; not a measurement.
{"formula": "Rb2KNaH4", "space_group": "Cmcm", "property": "spin–orbit splittings at the band edges", "method": {"name": "r²SCAN with spin–orbit coupling", "program": "dft", "known_error": "In our tests on 11 semiconductors with no atom heavier than tellurium, r²SCAN's split-off energies were typically 5% under the measured ones (in Carrier and Wei, arXiv:cond-mat/0403409), while its gaps are usually too narrow, and its spin splittings have had only one test against measurement (Sakano et al., arXiv:1205.3005)."}, "notes": ["The bands, and so the gap, were made self-consistent with spin–orbit coupling, with no atom moved.", "The crystal has an inversion, which with time reversal keeps every level twofold, so no band's spins are split.", "Coordinates of k are in the reciprocal axes of the conventional cell.", "The remaining notes are on the crystal's structure and ground state.", "The gap in r²SCAN is typically 20 to 30% too narrow, by our tests."], "values": {"r²SCAN_gap_without_the_coupling_eV": 3.25, "r²SCAN_gap_with_the_coupling_eV": 3.25, "valence_top_at": "Γ", "conduction_bottom_at": "near k = (0.44, 1, 0)", "valence_spin_splitting_meV": 0, "valence_spin_splitting_coefficient_α_eV_Å": 0, "conduction_spin_splitting_meV": 0, "conduction_spin_splitting_coefficient_α_eV_Å": 0}, "structure": {"cell": {"a": 4.025, "b": 13.487, "c": 14.324}, "sites": [["Rb", "8f", 0, 0.3667, 0.0404], ["K", "4c", 0, 0.1206, 0.25], ["Na", "4c", 0, 0.8474, 0.25], ["H", "4a", 0, 0, 0], ["H", "4c", 0, 0.4376, 0.25], ["H", "8f", 0, 0.2656, 0.6368]], "relaxed_in": "r²SCAN", "starting_structure": "a calculated one from the Alexandria database"}, "ground_state": {"method": "r²SCAN", "program": "dft", "energy_above_hull_meV_per_atom": 65, "magnetic_order": "none"}, "notes_on_the_results": {"notes": ["Without the coupling, neither edge is a threefold level that lies clear of the other bands, so no split-off energy is given."]}, "run_times": {"this_property": ["r²SCAN+SOC single point with band energies (16 atoms, 24 k-points, with a search for the band edges over many further k-points): 14 s on 16 vCPUs (Intel Xeon)."]}}